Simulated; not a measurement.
{"formula": "Zn2V3O8", "space_group": "C2/m", "property": "band gap", "method": {"name": "HSE06, without phonons or spin–orbit coupling", "program": "dft", "known_error": "In our tests on seven magnetic oxides of Ti or V, HSE06's gap was 0.9 to 2.2 eV wider than the measured one."}, "notes": ["Whether the gap is direct is judged in the zone of the magnetic cell, which is twice as large as the crystal's primitive cell and folds its bands.", "Excitations within a partly filled d shell can absorb light far below this gap.", "The remaining notes are on the crystal's structure and ground state.", "r²SCAN+U can choose the wrong magnetic order, or give one to a crystal that really has none.", "A U can give moments to a compound with one d electron that really has none, as it does the metal SrVO₃, and VO₂, whose ions really pair."], "caution": "The crystal's structure or ground state is in some doubt; see the notes after the results.", "structure": {"cell": {"a": 9.859, "b": 5.848, "c": 4.905, "beta": 102.15}, "sites": [["Zn", "4i", 0.2892, 0, 0.9081], ["V", "2a", 0, 0, 0], ["V", "4h", 0, 0.2655, 0.5], ["O", "4i", 0.0997, 0, 0.356], ["O", "4i", 0.3948, 0, 0.6152], ["O", "8j", 0.1189, 0.2281, 0.8552]], "relaxed_in": "r²SCAN+U (U = 1 eV on V)", "starting_structure": "a calculated one from the Alexandria database"}, "values": {"band_gap_eV": 2.57, "gap_type": "indirect, but nearly direct", "least_direct_gap_eV": 2.59, "sizes_of_the_largest_moments_within_atomic_spheres_μB": {"V": 0.79}}, "ground_state": {"method": "r²SCAN+U", "program": "dft", "energy_above_hull_meV_per_atom": 46, "band_gap_eV": 1.09, "magnetic_order": "antiferromagnetic"}, "notes_on_the_results": {"notes": ["The remaining notes are on the crystal's structure and ground state.", "Another structure of this formula, one from the Materials Project in space group P31c, lies 18 meV per atom below the crystal."]}, "run_times": {"this_property": ["HSE06 single point with band energies (26 atoms, 30 k-points, bands at 10 k-points, spin-polarised): 77 s on 16 vCPUs (AMD EPYC)."]}}